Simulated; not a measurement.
{"formula": "C11H11CdNO5", "space_group": "P-1", "property": "band gap under pressure", "method": {"name": "r²SCAN+rVV10, from cells of slightly less and more volume with the shape and atoms relaxed, at 0 K", "program": "dft", "known_error": "In our tests of r²SCAN on nine mostly stiff crystals without moments, the gap's dE/d ln V was on average 1.0 eV from the measured one and its dE/dP 7 meV per GPa, though a soft crystal's error per GPa can be many times that."}, "notes": ["The remaining notes are on the crystal's structure and ground state.", "The gap in r²SCAN+rVV10 is typically 20 to 30% too narrow, by our tests."], "values": {"gap_slope_with_pressure_meV_per_GPa": -124, "gap_slope_with_log_volume_eV": 1.51, "least_direct_gap_slope_with_log_volume_eV": 1.36, "hydrostatic_bulk_modulus_GPa": 12.1}, "structure": {"cell": {"a": 7.324, "b": 9.652, "c": 9.787, "alpha": 117.9, "beta": 103.78, "gamma": 91.53}, "sites": [["N", "2i", 0.1779, 0.1643, 0.154], ["H", "2i", -0.0084, 0.0247, 0.19], ["H", "2i", 0.0334, 0.7711, 0.7286], ["H", "2i", 0.055, 0.3548, 0.1647], ["H", "2i", 0.1632, 0.169, 0.3671], ["H", "2i", 0.2409, 0.2085, 0.7417], ["H", "2i", 0.2434, 0.9377, 0.0154], ["H", "2i", 0.3437, 0.9902, 0.528], ["H", "2i", 0.3171, 0.7142, 0.6254], ["H", "2i", 0.4077, 0.1037, 0.0603], ["H", "2i", 0.398, 0.0512, 0.2116], ["H", "2i", 0.4384, 0.6909, 0.3988], ["Cd", "2i", 0.2616, 0.5327, 0.0171], ["C", "2i", 0.0579, 0.8762, 0.3802], ["C", "2i", 0.0682, 0.146, 0.2516], ["C", "2i", 0.1221, 0.7488, 0.2501], ["C", "2i", 0.1358, 0.1178, 0.6359], ["C", "2i", 0.1587, 0.2799, 0.1167], ["C", "2i", 0.1932, 0.9945, 0.5165], ["C", "2i", 0.3152, 0.0579, 0.1068], ["C", "2i", 0.3695, 0.5313, 0.7678], ["C", "2i", 0.3967, 0.6205, 0.5695], ["C", "2i", 0.4332, 0.5135, 0.6273], ["C", "2i", 0.4638, 0.6076, 0.4437], ["O", "2i", 0.0326, 0.6074, 0.1752], ["O", "2i", 0.2498, 0.3033, 0.0348], ["O", "2i", 0.2682, 0.7843, 0.2188], ["O", "2i", 0.2658, 0.6313, 0.8258], ["O", "2i", 0.4249, 0.4398, 0.8261]], "relaxed_in": "r²SCAN+rVV10", "starting_structure": "a measured one from the Crystallography Open Database"}, "ground_state": {"method": "r²SCAN+rVV10", "program": "dft", "energy_above_hull_meV_per_atom": 157, "band_gap_eV": 3.51, "magnetic_order": "none"}, "notes_on_the_results": {"notes": ["With 2% less and more volume (steps of 0.02 in ln V), and the shape and atoms relaxed, the pressure changes by +0.26 and −0.22 GPa, which is a bulk modulus of 12.1 GPa. Each 1% of volume changes a by 0.49%, b by 0.23% and c by 0.15%, and the angles too.", "The r²SCAN+rVV10 gap changes by −29 meV when squeezed and by +31 meV when stretched, so dE/d ln V is 1.51 eV and dE/dP is −124.2 meV per GPa.", "The least direct gap changes by −27 meV when squeezed and by +28 meV when stretched, so its dE/d ln V is 1.36 eV and its dE/dP is −112.2 meV per GPa."]}, "run_times": {"this_property": ["r²SCAN+rVV10 relaxation in a fixed cell, 11 runs (58 atoms, 80 k-points): from 68 s (6 steps) to 2.5 min (10 steps) on 16 vCPUs, summing to 21 min.", "r²SCAN+rVV10 single point with band energies, 3 runs (58 atoms): from 23 s (24 k-points, bands at 64 k-points) to 24 s (24 k-points, bands at 65 k-points) on 16 vCPUs (AMD EPYC), summing to 70 s.", "Together these used 5.8 vCPU-hours."]}}